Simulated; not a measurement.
{"formula": "Ba2MgWO6", "space_group": "Fm-3m", "property": "the optical frequencies, with the atoms that move in each", "method": {"name": "lattice dynamics at Γ, starting from the crystal as relaxed in r²SCAN+rVV10", "program": "our DFT code", "run_in": "r²SCAN+rVV10", "as_run": ["Our DFT code calculated the vibrations at Γ from displacements in r²SCAN+rVV10, for the relaxed crystal."], "in_general": "The harmonic frequencies at the zone centre of the primitive cell are calculated in the ground state's own method and magnetic order, for a metal or an insulator. They leave out the longitudinal shift, anharmonicity and the rest of the zone, so they can't show that a crystal is stable. Against 15 or more crystals' measurements, r²SCAN's and HSE06's highest frequency was typically 2 or 3% off, more if soft. Our DFT code gives the force constants, or VASP the forces on displaced atoms, from which our own scripts take them. The scripts impose the crystal's symmetry and the acoustic sum rule, and find the modes."}, "notes": ["Our DFT code calculated the vibrations at Γ from displacements in r²SCAN+rVV10, for the relaxed crystal."], "values": {"lowest_optical_vibration_at_Γ_in_cm⁻¹": 126, "highest_vibration_at_Γ_without_the_longitudinal_shift_in_cm⁻¹": 819}, "structure": {"cell": {"a": 8.082}, "sites": [["Ba", "8c", 0.25, 0.25, 0.25], ["Mg", "4a", 0, 0, 0], ["W", "4b", 0.5, 0.5, 0.5], ["O", "24e", 0.2614, 0, 0]], "relaxed_in": "r²SCAN+rVV10", "starting_structure": "a measured one from the Crystallography Open Database"}, "notes_on_the_results": {"notes": ["Optical vibrations at Γ in cm⁻¹, each with the element that has the largest share of its kinetic energy: 126 (×3, 100% Ba), 142 (×3, 52% Ba), 148 (×3, 100% O), 274 (×3, 100% O), 294 (×3, 51% O), 331 (×3, 55% Mg), 443 (×3, 100% O), 567 (×2, 100% O), 601 (×3, 96% O), 819 (100% O). In a polar crystal these are the transverse frequencies.", "Each element's frequency in cm⁻¹, if one of its atoms moved in every primitive cell, all in step, with the other atoms held, as a root mean square over sites and directions: Ba 116, Mg 310, W 233 and O 437. The root mean square of all the frequencies at Γ, with the three acoustic ones as zero, is 364 cm⁻¹."]}, "run_times": {"this_calculation": ["Our DFT code, r²SCAN+rVV10 finite-difference Γ-point phonons with their ground state (10 atoms, 4×4×4 k-mesh): 76 s on 16 vCPUs (AMD EPYC)."]}}